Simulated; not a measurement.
{"formula": "La2Ir3PtAs4", "space_group": "P-4m2", "property": "orbital make-up of the electronic states", "method": {"name": "r²SCAN, with Löwdin's projections of the states", "program": "our DFT code", "known_error": "In our tests on 61 crystals, our DFT code and VASP agreed within 0.05 eV on a centre and 1 point on a share nine times in ten, but another choice of orbitals often changes a share by 10 to 60% of itself, and typically moves a centre by 0.1 eV, or by 0.3 for an early metal's d and 0.7 for a metal's p."}, "notes": ["Our DFT code projects the states on free atoms' orbitals, made orthogonal by Löwdin's method, and our own script averages over energy, so counts and shares are approximate.", "A shell's centre is the mean energy of the middle 80% of its filled states, over all its element's atoms, and its marks are the means around their 10% and 90% points. Its count includes its share of the bonds, so a formally empty shell has one too.", "Energies are from the Fermi level, and states are counted down to −12 eV, or −17 for La 5d, As 4s and As 4p. A shell may have gaps between its marks, so its centre is a mean and needn't be a level. Weight in a distant band can pull a mark far out, and the centre too.", "Densities of states are of both spins, and are converged to about 5%, except beside narrow peaks and in dips. Those at the Fermi level are averaged over about 0.1 eV, so beside a steep edge they take in its tail.", "The rest of the states lies in shells that aren't named, such as most elements' outer s, or in no orbital, as between the atoms. Most metals' empty p shells aren't projected on, so their neighbours' counts and shares take in part of that weight.", "The d shell of La is wide enough to take in part of the neighbours' states, so its weight in the filled states and at the Fermi level can be too high.", "The f shell of La is empty in the free atom, so its count is mixed in from other states, and its weight in the filled states and at the Fermi level depends much on the projection.", "These states are calculated without spin–orbit coupling, which would split Ir 5d and Pt 5d.", "The remaining notes are on the crystal's structure and ground state.", "The magnetic orders were compared without spin–orbit coupling, which is strong on Ir, and can change which is lowest."], "caution": "The crystal's structure or ground state is in some doubt; see the notes after the results.", "values": {"filled_shells": {"La 5d": {"electrons_per_atom": 2.2, "centre_eV": -2.95, "lower_mark_eV": null, "upper_mark_eV": -0.4}, "La 4f": {"electrons_per_atom": 0.2, "centre_eV": -1.95, "lower_mark_eV": -5.3, "upper_mark_eV": -0.2}, "Ir 5d": {"electrons_per_atom": 7.9, "centre_eV": -3.14, "lower_mark_eV": -5.7, "upper_mark_eV": -1.1}, "Pt 5d": {"electrons_per_atom": 8.8, "centre_eV": -3.77, "lower_mark_eV": -5.7, "upper_mark_eV": -1.7}, "As 4s": {"electrons_per_atom": 1.5, "centre_eV": -12.13, "lower_mark_eV": -13.1, "upper_mark_eV": -6.4}, "As 4p": {"electrons_per_atom": 3.4, "centre_eV": -4.66, "lower_mark_eV": -6.9, "upper_mark_eV": -1.1}}, "states_at_the_fermi_level_per_eV_per_atom": 0.46, "mean_states_per_eV_per_atom_in_ranges_from_the_fermi_level": {"−1.5 to 0 eV": 0.55, "−0.3 to 0 eV": 0.57, "0 to 0.3 eV": 0.48, "0 to 1.5 eV": 0.34}, "shares_at_the_fermi_level_percent": {"Ir 5d": 32, "As 4p": 22, "La 5d": 18, "Pt 5d": 10, "La 4f": 4, "As 4s": 4, "the rest": 9}, "states_at_the_fermi_level_per_eV_per_atom_of_its_element": {"La 5d": 0.43, "La 4f": 0.1, "Ir 5d": 0.5, "Pt 5d": 0.47, "As 4s": 0.047, "As 4p": 0.26}}, "structure": {"cell": {"a": 4.389, "c": 9.867}, "sites": [["La", "2g", 0, 0.5, 0.2542], ["Ir", "1a", 0, 0, 0], ["Ir", "2g", 0, 0.5, 0.6131], ["Pt", "1b", 0.5, 0.5, 0], ["As", "1c", 0.5, 0.5, 0.5], ["As", "1d", 0, 0, 0.5], ["As", "2g", 0, 0.5, 0.8618]], "relaxed_in": "r²SCAN", "starting_structure": "a calculated one from the Alexandria database"}, "ground_state": {"method": "r²SCAN", "program": "our DFT code", "energy_above_hull_meV_per_atom": 60, "magnetic_order": "antiferromagnetic"}, "notes_on_the_results": {"notes": ["Part of La 5d lies far down, among the s bands, which pull its lower mark down to −9.3 eV, so that isn't given as a value.", "Within 1.5 eV of the Fermi level the density of states, per eV and atom and averaged over about 0.1 eV, is highest (0.67) at −1.00 eV. Within 1.5 eV of the Fermi level it is lowest (0.25) at +0.90 eV.", "The remaining notes are on the crystal's structure and ground state.", "DFT often gives a metal weak moments that the real one lacks, so this one's may not be real.", "Spin–orbit coupling takes the ground state's largest spin moment from 0.39 to 0.24 μB."]}, "run_times": {"this_property": ["Our DFT code, r²SCAN single point with density of states (20 atoms, 144 k-points, 847-point k-mesh for the density of states, spin-polarised): 2.1 min on 16 vCPUs (AMD EPYC)."]}}